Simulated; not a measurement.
{"property": "binding energies and charge levels of a defect pair", "host": "β-Ga₂O₃", "formula": "Ga2O3", "space_group": "C2/m", "defect": "Ca on a site of Ga next to Hf on a site of Ga", "symbol": "Ca_Ga–Hf_Ga", "method": "The defects' values and the gaps are calculated by DFT, and not measured. The main ones are the hybrid HSE06's, with PBE0's and r²SCAN's beside them where those were obtained. The program is the DFT code, a plane-wave PAW code, at 420 eV, with one mean-value k-point in each supercell. In every functional the cell is held at r²SCAN's lattice, and the host's sites and the distances between them are r²SCAN's. At each charge r²SCAN relaxed many starts in the small cell (sites, bonds made or broken, spins and random moves), and the best of those in the main cell. HSE06 then relaxed the best few at the charges that might be stable, with further starts where a carrier might settle on one atom. PBE0, whose gap is wider, relaxed HSE06's lowest states again. Charged cells have Kumagai and Oba's correction (Phys. Rev. B 89, 195205), by our own code, with the static permittivity. Band edges are the perfect crystal's in the same functional, a hybrid's from a coarse mesh plus r²SCAN's change to a fine one, and they aren't shifted to the measured gap. As a check of the size, r²SCAN's lowest structures were relaxed again in the large cell. There is no spin–orbit coupling, dispersion term or vibrational energy. Each run's spin is collinear and fixed. Open shells with no net spin were tried only on dangling bonds in a covalent crystal, or where some moments had turned over by themselves. Holes on separate anions were mostly tried only with parallel spins, so their net spin is undecided.", "known_error": "Against 60 measured levels of pairs, most of them in Si and none a deep one in an oxide, this method's HSE06 missed by 0.09 eV on average and by at most 0.42, so close levels or spins may be in the wrong order, and 14 of the 60 came out metastable or at or beyond a band's edge. Against 18 measured binding energies HSE06 missed by 0.21 eV on average and by at most 0.74, nearly always binding too strongly. Other functionals' values weren't checked against measurements. Levels in wide-gap oxides and nitrides are probably less sure, since they move with the share of exact exchange. The large cell moved about 95% of r²SCAN's levels and bindings by 0.09 eV or less, though it tends to move a layered host's further. Searching 61 defects again, with three times the random moves, found a lower state in HSE06 for 5 of them, by 0.2 to 0.5 eV, and at 7 of 183 stable charges.", "definitions": "The two parts are nearest neighbours of their kinds of site, and an interstitial lies beside its partner or on an atom beside it. A binding energy is the separate parts' energy less the pair's, so it's positive where they attract. At a fixed charge the parts share it in the cheapest way that their counted states allow, which may leave a hole (h⁺) or an electron (e⁻) to the crystal. At a given Fermi level each has its own stable charge, and electrons come and go at that level. A neutral defect is the lowest of its neutral state and its charged ones with their carriers given to the crystal, at the band's edge or self-trapped. Each charge has the lowest sites, shape and spin that were found for it, so a level may join states on unlike sites. Levels are thermodynamic. Stable charges, structures and unlabelled values are HSE06's. A level at or just beyond an edge is of a localised state, and may lie inside the real gap, above all where HSE06's is too narrow. Another functional's values are for the same charges, from its own valence band, and may lie outside its own gap. They're left out where no such state was obtained in it, or its lowest isn't counted. A state isn't counted if a carrier has over 30% of its weight spread on the far half of the atoms, so shallow, hydrogen-like levels are missing, and such a donor or acceptor shows as charged across the gap. Nor is one in which the host breaks down at an extreme charge, by joining its anions with more holes than the parts bring or by further atoms leaving their sites, though most that have a milder charge's shape do count, as do most pairs with v_O at +2. Such states weren't searched in full. A state's energy is its cell's less the perfect cell's, with its electrons exchanged at the valence band's top and no reservoir for its atoms. Its nearest atoms are in Å from its middle. An atom's moment is the spin in its share of the cell, which can be a neighbour's dangling bond's. A small v is a vacancy.", "band_gap_eV": {"HSE06": 4.18, "PBE0": 4.9, "r2SCAN": 3.03}, "binding_energies": {"at_fixed_charge": [{"reaction": "Ca_Ga(0) + Hf_Ga(+1) → Ca_Ga–Hf_Ga(+1)", "binding_eV": {"HSE06": 0.27, "PBE0": 0.27, "r2SCAN": 0.27, "r2SCAN_in_the_large_cell": 0.31}}, {"reaction": "Ca_Ga(-1) + Hf_Ga(+1) → Ca_Ga–Hf_Ga(0)", "binding_eV": {"HSE06": 0.55, "PBE0": 0.55, "r2SCAN": 0.56, "r2SCAN_in_the_large_cell": 0.57}}], "by_fermi_level_in_HSE06": [{"fermi_level": "the host's own trapped hole's", "reaction": "Ca_Ga(+1) + Hf_Ga(+1) + e⁻ → Ca_Ga–Hf_Ga(+1)", "binding_eV": {"HSE06": 0.07}}, {"fermi_level": "mid-gap", "reaction": "Ca_Ga(-1) + Hf_Ga(+1) → Ca_Ga–Hf_Ga(0)", "binding_eV": {"HSE06": 0.55}}, {"fermi_level": "the conduction band's bottom", "reaction": "Ca_Ga(-1) + Hf_Ga(+1) → Ca_Ga–Hf_Ga(0)", "binding_eV": {"HSE06": 0.55}}], "between_neutral_defects_in_HSE06": {"binding_eV": {"HSE06": 3.97}, "with_their_carriers_in_the_crystal": ["Hf_Ga(+1)"]}}, "stable_charges_in_HSE06": [1, 0], "charge_transition_levels": [{"transition": "(+1/0)", "above_valence_band_eV": {"HSE06": 0.49, "PBE0": 0.88, "r2SCAN": -0.09, "r2SCAN_in_the_large_cell": -0.05}, "below_conduction_band_in_HSE06_eV": 3.7}], "parts_alone": {"Ca_Ga": {"stable_charges_in_HSE06": [1, 0, -1], "charge_transition_levels": [{"transition": "(+1/0)", "above_valence_band_eV": {"HSE06": 0.45, "PBE0": 0.83, "r2SCAN": -0.67, "r2SCAN_in_the_large_cell": -0.66}, "below_conduction_band_in_HSE06_eV": 3.74}, {"transition": "(0/-1)", "above_valence_band_eV": {"HSE06": 0.77, "PBE0": 1.15, "r2SCAN": 0.2, "r2SCAN_in_the_large_cell": 0.21}, "below_conduction_band_in_HSE06_eV": 3.42}]}, "Hf_Ga": {"stable_charges_in_HSE06": [1], "charge_transition_levels": []}}, "states": [{"method": "HSE06", "charge": 1, "stable_for_fermi_levels_eV": [0.0, 0.49], "net_spin_μB": 1, "structure": "One Ca lies on a 6-fold site of Ga, with 6 O at 2.15 to 2.31 Å. One Hf lies on a 6-fold site of Ga, with 6 O at 1.96 to 2.16 Å. Those two atoms are 3.15 Å apart. Its largest moments, in μB, are 0.84 on O.", "energy_eV": {"HSE06": -9978.629}, "of_which_Kumagai_Oba_correction_eV": 0.326, "nearest_atoms": ["Ca 0.00 -1.58 -0.01", "Hf 0.00 1.58 0.01", "O 0.46 0.18 -1.29", "O 0.36 3.19 -1.17", "O -2.01 1.53 -0.34", "O -0.10 0.14 1.54", "O 2.00 1.57 0.73", "O -2.11 -1.49 -0.39", "O -0.14 3.15 1.49", "O 2.09 -1.52 0.83", "O -0.09 -3.23 1.52", "O 0.43 -3.38 -1.35"], "next_state_found": {"method": "HSE06", "higher_by_eV": {"HSE06": 0.07}, "net_spin_μB": 1, "structure": "One Ca lies on a 6-fold site of Ga, with 6 O at 2.15 to 2.36 Å. One Hf lies on a 6-fold site of Ga, with 6 O at 1.95 to 2.16 Å. Those two atoms are 3.18 Å apart. Its largest moments, in μB, are 0.66 on O and 0.29 on O."}}, {"method": "HSE06", "charge": 0, "stable_for_fermi_levels_eV": [0.49, 4.18], "net_spin_μB": 0, "structure": "One Ca lies on a 6-fold site of Ga, with 6 O at 2.16 to 2.35 Å. One Hf lies on a 6-fold site of Ga, with 6 O at 1.96 to 2.16 Å. Those two atoms are 3.16 Å apart.", "energy_eV": {"HSE06": -9978.14}, "of_which_Kumagai_Oba_correction_eV": 0, "nearest_atoms": ["Ca 0.00 -1.58 -0.02", "Hf 0.00 1.58 0.02", "O 0.47 0.21 -1.29", "O 0.35 3.20 -1.16", "O -2.02 1.55 -0.33", "O -0.11 0.16 1.56", "O 2.00 1.60 0.74", "O -2.13 -1.47 -0.36", "O -0.13 3.16 1.49", "O 0.51 -3.30 -1.23", "O -0.10 -3.21 1.55", "O 2.08 -1.48 0.86"], "next_state_found": {"method": "HSE06", "higher_by_eV": {"HSE06": 0.07}, "net_spin_μB": 0, "structure": "One Ca lies on a 6-fold site of Ga, with 6 O at 2.14 to 2.35 Å. One Hf lies on a 6-fold site of Ga, with 6 O at 2.02 to 2.17 Å. Those two atoms are 3.28 Å apart."}}], "search": {"charges_tried": [-2, -1, 0, 1, 2], "r2SCAN_relaxations_in_the_small_cell": 303, "r2SCAN_relaxations_in_the_main_cell": 13, "HSE06_relaxations": 11}, "host_crystal": {"lattice": "relaxed in r²SCAN", "primitive_cell_Å": ["0.0000 3.0389 0.0000", "-1.3883 0.0000 5.6397", "6.1273 -1.5195 0.0024"], "atoms_Å": ["Ga 0.7000 0.0000 1.6630", "Ga 4.0390 1.5195 3.9792", "Ga 3.9246 0.0000 1.0480", "Ga 0.8144 1.5195 4.5941", "O 1.1667 0.0000 3.4363", "O 3.5723 1.5195 2.2059", "O 2.0360 0.0000 0.3591", "O 2.7030 1.5195 5.2830", "O 5.0319 0.0000 4.2674", "O -0.2929 1.5195 1.3748"], "static_permittivity_in_r2SCAN_xx_yy_zz": [10.2, 10.4, 12.2], "supercells": {"small": {"atoms": 80, "nearest_image_Å": 9.5}, "main": {"atoms": 170, "nearest_image_Å": 12.6, "matrix": [[-2, -2, -1], [-4, 1, 0], [1, -1, -2]], "k_point": [0.23, -0.188, -0.083]}, "large": {"atoms": 340, "nearest_image_Å": 16.3}}}, "notes_on_the_results": {"notes_with_values_in_HSE06_unless_they_name_another_method": ["In HSE06 the host traps a hole by itself, 0.24 eV from the band's edge, so a further one that a defect holds no more than 0.05 eV deeper isn't counted."]}, "run_times": ["search of many r²SCAN relaxations, four at a time, in the small cell, 8 runs (80 atoms): 556 to 1,488 s each on 16 vCPUs (AMD EPYC, Intel Xeon).", "r²SCAN relaxation, in the main cell, 14 runs: 47 to 414 s each on 8 vCPUs (AMD EPYC, Intel Xeon).", "HSE06 band edges, in the primitive cell (10 atoms): 16 s on 32 vCPUs (AMD EPYC).", "r²SCAN band edges, in the primitive cell, 2 runs (10 atoms): 4 to 44 s each on 32 vCPUs (AMD EPYC).", "HSE06 relaxation, in the main cell, 12 runs: 7 to 23 s each on one H100.", "r²SCAN relaxation, in the large cell: 58 s on 32 vCPUs (AMD EPYC).", "r²SCAN relaxation, in the large cell, 3 runs: 7 to 13 s each on one H100.", "PBE0 relaxation, in the main cell, 4 runs: 6 to 12 s each on one H100.", "PBE0 band edges, in the primitive cell (10 atoms): 13 s on 32 vCPUs (AMD EPYC)."]}